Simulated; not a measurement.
{"formula": "PbMn2Br6", "space_group": "C2/m", "property": "refractive index and optical absorption", "method": {"name": "r²SCAN+U+rVV10 by independent particles, moved to HSE06's gap, without excitons, local fields, phonons or spin–orbit coupling", "program": "dft", "known_error": "We have no test on magnets, and in our tests on 54 other crystals with direct gaps over 1.2 eV, it missed the refractive index measured below the gap by 3% on average."}, "notes": ["In a magnet one shift for all transitions is crude, and those within an ion's own shell, which colour many such crystals, are missing. Local fields would lower the index and the absorption most for light polarised perpendicular to its layers. In our tests on four layered semiconductors, that index less the one within the layers was 0.2 to 0.6 too high, so a large birefringence may be half the real one, and a small one many times too small or of the wrong sign. If p, d or f levels of Pb form a band edge, spin–orbit coupling mixes them, which can brighten a weak or forbidden transition, though not one that parity forbids, and can shrink the spread between polarisations.", "Spin–orbit coupling, which is left out, narrows the band gap by an estimated 0.40 eV, and may move the onsets by as much.", "The onsets share the error of HSE06's gap. In our tests on 44 magnetic insulators of 3d metals, HSE06 missed the measured gap, mostly an edge of absorption, by 0.7 eV on average, and was usually too wide.", "The remaining notes are on the crystal's structure and ground state.", "In our tests on five chlorides and bromides, the gap in r²SCAN with a U was up to 1.5 eV too narrow.", "With spin–orbit coupling a gap in r²SCAN+U+rVV10 is usually too narrow, so it needn't be nearer the real one than the gap without.", "r²SCAN+U+rVV10 can choose the wrong magnetic order, or give one to a crystal that really has none."], "values": {"refractive_index_at_long_wavelengths": 2.04, "electronic_permittivity": 4.16, "refractive_index_at_589_nm": 2.11, "refractive_index_at_589_nm_by_polarisation": {"at 31° from a": 2.05, "along b": 2.11, "at 41° from c": 2.17}, "birefringence_at_long_wavelengths": 0.109, "birefringence_at_589_nm": 0.127, "abbe_number": 21, "onset_of_direct_absorption_at_1_per_μm_eV": 4.25, "onset_above_band_gap_eV": 0.53, "onset_of_direct_absorption_at_10_per_μm_eV": 4.6, "direct_absorption_at_589_nm_per_μm": 0, "efficiency_of_an_ideal_solar_cell_0.5_μm_thick_by_direct_absorption_percent": 0.0}, "structure": {"cell": {"a": 16.864, "b": 3.991, "c": 8.116, "beta": 99.77}, "sites": [["Pb", "2a", 0, 0, 0], ["Mn", "4i", 0.3292, 0, 0.6557], ["Br", "4i", 0.1681, 0, 0.5731], ["Br", "4i", 0.1797, 0, 0.119], ["Br", "4i", 0.491, 0, 0.7213]], "relaxed_in": "r²SCAN+U+rVV10 (U = 1.7 eV on Mn)", "starting_structure": "a calculated one from the Alexandria database"}, "ground_state": {"method": "r²SCAN+U+rVV10", "program": "dft", "energy_above_hull_meV_per_atom": 31, "magnetic_order": "antiferromagnetic"}, "notes_on_the_results": {"notes": ["Every transition is moved up by 0.61 eV, which makes the least direct gap 4.13 eV, as in HSE06. The band gap in HSE06 is 3.72 eV, and without phonons nothing is absorbed between the two.", "The transition across r²SCAN+U+rVV10's least direct gap is forbidden or nearly so: its Kane energy 2|p|²/m is under 0.01 eV. The first transition at that point whose mean Kane energy is 1 eV or more lies 0.94 eV higher.", "Some polarisation reaches 1 per μm at 4.23 eV, and at 4.31 eV all of them do, a spread of 0.09 eV. The first polarisation lies perpendicular to the bc plane and the last at 11° from c, 80° apart.", "Up to 11 eV, the mean ε₂, smoothed by 0.1 eV, has peaks of 6.9 at 6.3 eV, 5.4 at 7.3 eV and 4.1 at 9.4 eV."]}, "run_times": {"this_property": ["HSE06 single point with band energies (18 atoms, 15 k-points, bands at 11 k-points, spin-polarised): 95 s on 16 vCPUs (Intel Xeon).", "PBEsol+U single point (18 atoms, 6 k-points, spin-polarised): 15 s on 4 vCPUs (Intel Xeon).", "HSE06 single point (18 atoms, 15 k-points, spin-polarised): 51 s on 16 vCPUs (Intel Xeon).", "r²SCAN+U+rVV10 single point with independent-particle optics (18 atoms, 80 k-points, 40-point k-mesh for the optics, 201 bands, k·p interpolation between the k-points, spin-polarised): 67 s on 16 vCPUs (AMD EPYC).", "r²SCAN+U+rVV10 single point with independent-particle optics (18 atoms, 80 k-points, 1 k-point for the optics, 66 empty bands, spin-polarised): 99 s on 16 vCPUs (Intel Xeon).", "Together these used 84 vCPU-minutes."]}}